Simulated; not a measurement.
{"formula": "CuFeAlO4", "space_group": "P4_122", "property": "relaxed structure and formation energy", "method": {"name": "r²SCAN+U (U = 2.5 eV on Fe)", "program": "dft", "known_error": "On oxides and halides with a U in our tests, it missed measured formation enthalpies by 0.03 eV per atom and volumes by 1% on average. Its competing phases and elements may have used any of our builds. Put on one zero, their energies agreed within 0.13 meV per atom in nine of ten, but about one magnetic run in fifty ended in another state."}, "notes": ["A learned potential took the relaxation's first steps, and DFT finished it. No distortion of lower symmetry was looked for, except any that an order of spins or orbitals brings, so the crystal may be unstable against one.", "The hull is built from a list of measured and predicted phases of these elements, in the same method. Most of those were relaxed by a learned potential and then loosely by DFT, which in a few left the potential's cell as it was.", "The energies of the metals with a U, and of O₂, F₂ and Cl₂, each have a shift that is fitted to measured formation enthalpies.", "A label such as O1 counts that element's sites, in the structure's order.", "The formation energy is relative to fcc Cu, Fe's fitted energy, fcc Al and O₂'s fitted energy.", "Our list of phases has no other structure of this formula, so none was compared.", "r²SCAN binds monovalent Cu in oxides too weakly against divalent Cu and the metal, by about 0.1 eV for each Cu atom in our test against measurement. So it makes Cu₂O unstable against CuO and Cu, though the real one is stable.", "r²SCAN+U can choose the wrong magnetic order, or give one to a crystal that really has none."], "caution": "Some of these results are doubtful; see the notes after them.", "structure": {"cell": {"a": 5.982, "c": 7.785}, "sites": [["Cu", "4c", 0.255, 0.255, 0.375], ["Fe", "4a", 0, 0.255, 0], ["Al", "4b", 0.5, 0.2557, 0], ["O", "8d", 0.0387, 0.263, 0.744], ["O", "8d", 0.2623, 0.4693, 0.9931]], "relaxed_in": "r²SCAN+U (U = 2.5 eV on Fe)", "before_relaxation": {"source": "a calculated one from the Open Quantum Materials Database", "space_group": "P4_122", "cell": {"a": 5.926, "c": 7.906}, "sites": [["Cu", "4c", 0.2542, 0.2542, 0.375], ["Fe", "4a", 0, 0.2548, 0], ["Al", "4b", 0.5, 0.2553, 0], ["O", "8d", 0.0363, 0.2619, 0.7466], ["O", "8d", 0.2615, 0.4723, 0.9914]]}}, "values": {"formation_energy_eV_per_atom": -1.976, "energy_above_hull_meV_per_atom": 87, "band_gap_eV": 0.0, "states_at_fermi_level_per_eV_per_atom": 0.04, "unenhanced_sommerfeld_coefficient_mJ_per_K2_per_mol_of_atoms": 0.08, "density_g_per_cm3": 5.02, "volume_Å3_per_atom": 9.95, "magnetic_order": "ferrimagnetic", "kind_of_order_is_decided_in_this_method": false, "net_moment_μB_per_formula_unit": 4.0, "dimensions_of_bonding": 3, "is_polar": false, "nearest_neighbours_Å": {"Al–O": 1.9, "Cu–O": 1.94, "Fe–O": 2.01}, "neighbours": {"Cu": "4 O (2 at 1.94 and 2 at 1.99 Å) [CuO₄ tetrahedron, angles 104 to 120°]", "Fe": "6 O (2 at 2.01, 2 at 2.03 and 2 at 2.04 Å) [FeO₆ octahedron, angles 79 to 102°]", "Al": "6 O (2 at 1.90, 2 at 1.91 and 2 at 1.92 Å) [AlO₆ octahedron, angles 83 to 96°]", "O1": "1 Al at 1.92 Å, 1 Cu at 1.99 Å and 2 Fe at 2.01 and 2.04 Å", "O2": "2 Al at 1.90 and 1.91 Å, 1 Cu at 1.94 Å and 1 Fe at 2.03 Å"}, "shortest_distances_of_other_pairs_Å": {"Al–Al": 2.84, "Fe–Al": 2.88, "Fe–Fe": 2.91, "Cu–Al": 3.27, "Cu–Fe": 3.29, "Cu–Cu": 3.52}, "lowest_mixture_of_other_formulas": [{"formula": "Al2O3", "space_group": "R-3c", "share_of_atoms": 0.357, "formation_energy_eV_per_atom": -3.397, "structure_is_from": "the Materials Project"}, {"formula": "Fe2O3", "space_group": "R-3c", "share_of_atoms": 0.357, "formation_energy_eV_per_atom": -1.703, "structure_is_from": "the Materials Project"}, {"formula": "CuO", "space_group": "C2/c", "share_of_atoms": 0.286, "formation_energy_eV_per_atom": -0.845, "structure_is_from": "the Materials Project"}], "energy_above_that_mixture_meV_per_atom": 87}, "notes_on_the_results": {"notes": ["The states at the Fermi level are averaged over about 0.1 eV. Its bands overlap so little that this average may be what gives it most of them, so they and the Sommerfeld coefficient are only rough.", "Through its 4 O, Cu shares corners with 6 Fe and 6 Al. Through its 6 O, Fe shares edges with 2 Fe and 4 Al, and corners with 6 Cu. Through its 6 O, Al shares edges with 4 Fe and 2 Al, and corners with 6 Cu.", "The magnetic order is undecided, since the lowest states are too close to rank with confidence.", "The gap depends on the order: in r²SCAN+U and on the same k-points, another state, with opposed spins and no net moment, has a gap of 0.35 eV.", "Occupations of the d shells' natural orbitals, out of 1 for each spin, with U = 2.5 eV on Fe: Fe, majority 1.00 × 3, 0.99, 0.98 and minority 0.29, 0.28, 0.09, 0.08, 0.07.", "The electrons with a U may settle in several states, and this is the lowest that a search found in this cell.", "Any gap is under 0.05 eV, as the valence and conduction bands touch or nearly do.", "The crystal comes out as a metal with its U, which suits insulators: a U favours moments, and an order of charges or orbitals that would open a gap can be missed."]}, "run_times": {"relaxation_and_ground_state": ["The learned potential PET-OMat, first guess at the structure, which DFT may not use (28 atoms): 13 s on 4 vCPUs (AMD EPYC).", "r²SCAN+U single point, 7 runs (28 atoms): from 21 s (64 k-points, light settings) to 36 s (36 k-points, spin-polarised) on 4 vCPUs (AMD EPYC), summing to 3.0 min.", "r²SCAN+U single point, 33 runs (spin-polarised): from 12 s (28 atoms, 64 k-points, light settings) to 91 s (56 atoms, 180 k-points) on 16 vCPUs (AMD EPYC), summing to 14 min.", "r²SCAN+U search for the lowest filling of the orbitals, 2 runs (28 atoms, 8 k-points, spin-polarised, light settings): 22 s to 2.1 min each on 4 vCPUs (AMD EPYC).", "r²SCAN+U relaxation, 3 runs (spin-polarised): from 44 s (28 atoms, 150 k-points, 6 steps) to 60 s (28 atoms, 150 k-points, 8 steps) on 16 vCPUs (AMD EPYC), summing to 2.6 min.", "r²SCAN+U single point (28 atoms, 36 k-points, spin-polarised): 2.0 min on 4 vCPUs (AMD EPYC).", "r²SCAN+U single point with band energies, 5 runs (28 atoms, 360 k-points, spin-polarised): from 44 s (bands at 3 k-points) to 2.7 min (bands at 260 k-points) on 16 vCPUs (AMD EPYC), summing to 6.2 min.", "Together these used 6.5 vCPU-hours."]}}